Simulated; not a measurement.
{"material": "amorphous Ge₀.₈Hf₀.₂O₂ on GaN", "family": "amorphous insulators on GaN and silicon carbide", "design": {"channel": "GaN", "host": "Ge", "guest": "Hf", "share": 0.2, "nitrogen": 0}, "what": "one periodic stack of amorphous Ge₀.₈Hf₀.₂O₂ and GaN(0001), with two interfaces", "formula": "Ga120Hf8Ge32H18N120O89", "method": "Quenched from the melt with the learned potential PET-MAD, and partly relaxed in r²SCAN with the channel's inner planes held. The barriers use this stack's line-up, HSE06 edges for the channel, and dielectric-dependent PBE0 edges for the vibrating glass. The channel is two mirrored halves, whose backs are capped with hydrogen and face each other across a gap.", "check_against_measurements": {"summary": "Barriers for holes were compared with 18 photoemission values from three groups, mostly of simple oxides on GaN. A change of insulator within one group's values was 0.63 eV off, against 1.03 eV for predicting no change, but among the metal oxides alone it was hardly better than predicting no change. Barriers for electrons failed the same check (1.6 eV off, no better than no change), and oxynitrides, the interface's own dipole and the other properties are unchecked.", "properties": {"barrier for holes": {"bar": "missed, with an error in a change of 0.63 eV, where 0.5 was allowed and predicting no change gives 1.03", "least_change_taken_as_resolved": "0.65 eV"}}, "failed": {"barrier for electrons": "an error in a change of 1.63 eV, against a bar of 0.50 and 1.60 for predicting no change"}}, "known_limit": "Against 12 measured cases on GaN and SiC, ten of this method's conduction edges were within about 0.8 eV, as often high as low. MgO's was about 3 eV too low, and that of an oxide of Al and Ti 1.5 eV too high. So a change in the barrier for electrons between insulators was no better than predicting none.", "caveats": ["By our own rule, a cell is partly crystallised if its cations' strongest Bragg peak is over half a perfect crystal's. Glassy ones have 0.15 to 0.4 of it, and some lie between.", "The hybrid's gaps of these glasses can miss those of real films by about 2 eV either way. Silica's is 9.9 eV against a measured 8.9 (Afanas'ev and Stesmans, 2000), and MgO's barriers on GaN are 2.3 eV for holes and 0.1 for electrons, against a measured 1.2 and 2.8 (Supardan and colleagues, 2019)."], "quench_ps": 14.1, "partly_crystallised": false, "strongest_bragg_peak_of_the_cations": 0.216, "barriers_ev": {"electrons": 1.555, "holes": 1.846}, "r2scan_gap_at_one_k_point_ev": 1.574, "largest_force_left_ev_angstrom": 0.081, "structure_from_learned_potential": {"lattice_angstrom": [[9.567, 5.524, 0.0], [-9.567, 5.524, 0.0], [0.0, 0.0, 49.247]], "sites_fractional": [["Ga", 0.0022, 0.5042, 0.5678], ["Ga", 0.1704, 0.8343, 0.5683], ["Ga", 0.0042, 0.9997, 0.567], ["Ga", 0.1699, 0.3339, 0.568], ["Ga", 0.3328, 0.666, 0.5693], ["Ga", 0.3358, 0.1664, 0.5698], ["Ga", 0.5033, 0.5031, 0.5685], ["Ga", 0.6708, 0.8342, 0.568], ["Ga", 0.5053, 0.0035, 0.5708], ["Ga", 0.669, 0.3337, 0.5721], ["Ga", 0.8352, 0.6638, 0.5685], ["Ga", 0.8416, 0.1721, 0.5698], ["N", 0.1718, 0.6696, 0.5558], ["N", 0.3395, 0.0023, 0.5564], ["N", 0.1693, 0.1682, 0.5561], ["N", 0.3341, 0.5014, 0.5562], ["N", 0.5006, 0.8329, 0.5579], ["N", 0.5024, 0.3338, 0.5577], ["N", 0.6691, 0.6668, 0.5554], ["N", 0.8389, 0.0048, 0.556], ["N", 0.6726, 0.1693, 0.5577], ["N", 0.8313, 0.4966, 0.5563], ["N", 0.0023, 0.8318, 0.5554], ["N", 0.0062, 0.3386, 0.5561], ["Ga", 0.1676, 0.6673, 0.5165], ["Ga", 0.3346, 0.0005, 0.5171], ["Ga", 0.1674, 0.1669, 0.5165], ["Ga", 0.3335, 0.5005, 0.5166], ["Ga", 0.4998, 0.8336, 0.5174], ["Ga", 0.5008, 0.3331, 0.5176], ["Ga", 0.6671, 0.6666, 0.5165], ["Ga", 0.8341, 0.0012, 0.5167], ["Ga", 0.6675, 0.1675, 0.5178], ["Ga", 0.8321, 0.4989, 0.517], ["Ga", 0.0001, 0.8325, 0.5163], ["Ga", 0.0006, 0.3338, 0.5167], ["N", 0.0, 0.5, 0.504], ["N", 0.1667, 0.8333, 0.504], ["N", 0.0, 0.0, 0.504], ["N", 0.1667, 0.3333, 0.504], ["N", 0.3333, 0.6667, 0.504], ["N", 0.3333, 0.1667, 0.504], ["N", 0.5, 0.5, 0.504], ["N", 0.6667, 0.8333, 0.504], ["N", 0.5, 0.0, 0.504], ["N", 0.6667, 0.3333, 0.504], ["N", 0.8333, 0.6667, 0.504], ["N", 0.8333, 0.1667, 0.504], ["Ga", 0.0, 0.5, 0.4643], ["Ga", 0.1667, 0.8333, 0.4643], ["Ga", 0.0, 0.0, 0.4643], ["Ga", 0.1667, 0.3333, 0.4643], ["Ga", 0.3333, 0.6667, 0.4643], ["Ga", 0.3333, 0.1667, 0.4643], ["Ga", 0.5, 0.5, 0.4643], ["Ga", 0.6667, 0.8333, 0.4643], ["Ga", 0.5, 0.0, 0.4643], ["Ga", 0.6667, 0.3333, 0.4643], ["Ga", 0.8333, 0.6667, 0.4643], ["Ga", 0.8333, 0.1667, 0.4643], ["N", 0.1667, 0.6667, 0.4513], ["N", 0.3333, 1.0, 0.4513], ["N", 0.1667, 0.1667, 0.4513], ["N", 0.3333, 0.5, 0.4513], ["N", 0.5, 0.8333, 0.4513], ["N", 0.5, 0.3333, 0.4513], ["N", 0.6667, 0.6667, 0.4513], ["N", 0.8333, 1.0, 0.4513], ["N", 0.6667, 0.1667, 0.4513], ["N", 0.8333, 0.5, 0.4513], ["N", 0.0, 0.8333, 0.4513], ["N", 1.0, 0.3333, 0.4513], ["Ga", 0.1667, 0.6667, 0.4115], ["Ga", 0.3333, 1.0, 0.4115], ["Ga", 0.1667, 0.1667, 0.4115], ["Ga", 0.3333, 0.5, 0.4115], ["Ga", 0.5, 0.8333, 0.4115], ["Ga", 0.5, 0.3333, 0.4115], ["Ga", 0.6667, 0.6667, 0.4115], ["Ga", 0.8333, 1.0, 0.4115], ["Ga", 0.6667, 0.1667, 0.4115], ["Ga", 0.8333, 0.5, 0.4115], ["Ga", 0.0, 0.8333, 0.4115], ["Ga", 1.0, 0.3333, 0.4115], ["N", 0.0, 0.5, 0.3985], ["N", 0.1667, 0.8333, 0.3985], ["N", 0.0, 0.0, 0.3985], ["N", 0.1667, 0.3333, 0.3985], ["N", 0.3333, 0.6667, 0.3985], ["N", 0.3333, 0.1667, 0.3985], ["N", 0.5, 0.5, 0.3985], ["N", 0.6667, 0.8333, 0.3985], ["N", 0.5, 0.0, 0.3985], ["N", 0.6667, 0.3333, 0.3985], ["N", 0.8333, 0.6667, 0.3985], ["N", 0.8333, 0.1667, 0.3985], ["Ga", 0.0, 0.5, 0.3588], ["Ga", 0.1667, 0.8333, 0.3588], ["Ga", 0.0, 0.0, 0.3588], ["Ga", 0.1667, 0.3333, 0.3588], ["Ga", 0.3333, 0.6667, 0.3588], ["Ga", 0.3333, 0.1667, 0.3588], ["Ga", 0.5, 0.5, 0.3588], ["Ga", 0.6667, 0.8333, 0.3588], ["Ga", 0.5, 0.0, 0.3588], ["Ga", 0.6667, 0.3333, 0.3588], ["Ga", 0.8333, 0.6667, 0.3588], ["Ga", 0.8333, 0.1667, 0.3588], ["N", 0.1667, 0.6667, 0.3458], ["N", 0.3333, 1.0, 0.3458], ["N", 0.1667, 0.1667, 0.3458], ["N", 0.3333, 0.5, 0.3458], ["N", 0.5, 0.8333, 0.3458], ["N", 0.5, 0.3333, 0.3458], ["N", 0.6667, 0.6667, 0.3458], ["N", 0.8333, 1.0, 0.3458], ["N", 0.6667, 0.1667, 0.3458], ["N", 0.8333, 0.5, 0.3458], ["N", 0.0, 0.8333, 0.3458], ["N", 1.0, 0.3333, 0.3458], ["H", 0.3333, 1.0, 0.3251], ["H", 0.1667, 0.1667, 0.3251], ["H", 0.3333, 0.5, 0.3251], ["H", 0.5, 0.8333, 0.3251], ["H", 0.6667, 0.6667, 0.3251], ["H", 0.6667, 0.1667, 0.3251], ["H", 0.8333, 0.5, 0.3251], ["H", 0.0, 0.8333, 0.3251], ["H", 1.0, 0.3333, 0.3251], ["Ga", 0.999, 0.4974, 0.006], ["Ga", 0.1649, 0.8349, 0.003], ["Ga", 0.0025, 0.0009, 0.0027], ["Ga", 0.1662, 0.3288, 0.9986], ["Ga", 0.3363, 0.669, 0.9981], ["Ga", 0.3352, 0.1687, 0.9996], ["Ga", 0.4986, 0.5043, 0.9974], ["Ga", 0.6712, 0.8381, 0.0], ["Ga", 0.4961, 0.9984, 0.9968], ["Ga", 0.6626, 0.3308, 0.0], ["Ga", 0.833, 0.6664, 0.0008], ["Ga", 0.8323, 0.1682, 0.997], ["N", 0.1685, 0.6657, 0.013], ["N", 0.3338, 0.0017, 0.0133], ["N", 0.1693, 0.1677, 0.0138], ["N", 0.3295, 0.5002, 0.0115], ["N", 0.4997, 0.8345, 0.012], ["N", 0.4974, 0.3387, 0.0129], ["N", 0.666, 0.668, 0.0125], ["N", 0.8383, 0.0073, 0.0133], ["N", 0.664, 0.1624, 0.0119], ["N", 0.8319, 0.4979, 0.0132], ["N", 0.9974, 0.832, 0.0149], ["N", 0.0018, 0.3319, 0.0129], ["Ga", 0.1688, 0.6674, 0.0533], ["Ga", 0.3351, 0.0017, 0.0526], ["Ga", 0.1679, 0.1673, 0.0529], ["Ga", 0.333, 0.4999, 0.0516], ["Ga", 0.4999, 0.8342, 0.0518], ["Ga", 0.4991, 0.3345, 0.0522], ["Ga", 0.6657, 0.6666, 0.0522], ["Ga", 0.8338, 0.0015, 0.0526], ["Ga", 0.6662, 0.1651, 0.0516], ["Ga", 0.8315, 0.4994, 0.0533], ["Ga", 0.9994, 0.8332, 0.0537], ["Ga", 0.0002, 0.3307, 0.0528], ["N", 0.0, 0.5, 0.0657], ["N", 0.1667, 0.8333, 0.0657], ["N", 0.0, 0.0, 0.0657], ["N", 0.1667, 0.3333, 0.0657], ["N", 0.3333, 0.6667, 0.0657], ["N", 0.3333, 0.1667, 0.0657], ["N", 0.5, 0.5, 0.0657], ["N", 0.6667, 0.8333, 0.0657], ["N", 0.5, 0.0, 0.0657], ["N", 0.6667, 0.3333, 0.0657], ["N", 0.8333, 0.6667, 0.0657], ["N", 0.8333, 0.1667, 0.0657], ["Ga", 0.0, 0.5, 0.1055], ["Ga", 0.1667, 0.8333, 0.1055], ["Ga", 0.0, 0.0, 0.1055], ["Ga", 0.1667, 0.3333, 0.1055], ["Ga", 0.3333, 0.6667, 0.1055], ["Ga", 0.3333, 0.1667, 0.1055], ["Ga", 0.5, 0.5, 0.1055], ["Ga", 0.6667, 0.8333, 0.1055], ["Ga", 0.5, 0.0, 0.1055], ["Ga", 0.6667, 0.3333, 0.1055], ["Ga", 0.8333, 0.6667, 0.1055], ["Ga", 0.8333, 0.1667, 0.1055], ["N", 0.1667, 0.6667, 0.1185], ["N", 0.3333, 1.0, 0.1185], ["N", 0.1667, 0.1667, 0.1185], ["N", 0.3333, 0.5, 0.1185], ["N", 0.5, 0.8333, 0.1185], ["N", 0.5, 0.3333, 0.1185], ["N", 0.6667, 0.6667, 0.1185], ["N", 0.8333, 1.0, 0.1185], ["N", 0.6667, 0.1667, 0.1185], ["N", 0.8333, 0.5, 0.1185], ["N", 0.0, 0.8333, 0.1185], ["N", 1.0, 0.3333, 0.1185], ["Ga", 0.1667, 0.6667, 0.1582], ["Ga", 0.3333, 1.0, 0.1582], ["Ga", 0.1667, 0.1667, 0.1582], ["Ga", 0.3333, 0.5, 0.1582], ["Ga", 0.5, 0.8333, 0.1582], ["Ga", 0.5, 0.3333, 0.1582], ["Ga", 0.6667, 0.6667, 0.1582], ["Ga", 0.8333, 1.0, 0.1582], ["Ga", 0.6667, 0.1667, 0.1582], ["Ga", 0.8333, 0.5, 0.1582], ["Ga", 0.0, 0.8333, 0.1582], ["Ga", 1.0, 0.3333, 0.1582], ["N", 0.0, 0.5, 0.1712], ["N", 0.1667, 0.8333, 0.1712], ["N", 0.0, 0.0, 0.1712], ["N", 0.1667, 0.3333, 0.1712], ["N", 0.3333, 0.6667, 0.1712], ["N", 0.3333, 0.1667, 0.1712], ["N", 0.5, 0.5, 0.1712], ["N", 0.6667, 0.8333, 0.1712], ["N", 0.5, 0.0, 0.1712], ["N", 0.6667, 0.3333, 0.1712], ["N", 0.8333, 0.6667, 0.1712], ["N", 0.8333, 0.1667, 0.1712], ["Ga", 0.0, 0.5, 0.211], ["Ga", 0.1667, 0.8333, 0.211], ["Ga", 0.0, 0.0, 0.211], ["Ga", 0.1667, 0.3333, 0.211], ["Ga", 0.3333, 0.6667, 0.211], ["Ga", 0.3333, 0.1667, 0.211], ["Ga", 0.5, 0.5, 0.211], ["Ga", 0.6667, 0.8333, 0.211], ["Ga", 0.5, 0.0, 0.211], ["Ga", 0.6667, 0.3333, 0.211], ["Ga", 0.8333, 0.6667, 0.211], ["Ga", 0.8333, 0.1667, 0.211], ["N", 0.1667, 0.6667, 0.2239], ["N", 0.3333, 1.0, 0.2239], ["N", 0.1667, 0.1667, 0.2239], ["N", 0.3333, 0.5, 0.2239], ["N", 0.5, 0.8333, 0.2239], ["N", 0.5, 0.3333, 0.2239], ["N", 0.6667, 0.6667, 0.2239], ["N", 0.8333, 1.0, 0.2239], ["N", 0.6667, 0.1667, 0.2239], ["N", 0.8333, 0.5, 0.2239], ["N", 0.0, 0.8333, 0.2239], ["N", 1.0, 0.3333, 0.2239], ["H", 0.3333, 1.0, 0.2447], ["H", 0.1667, 0.1667, 0.2447], ["H", 0.3333, 0.5, 0.2447], ["H", 0.5, 0.8333, 0.2447], ["H", 0.6667, 0.6667, 0.2447], ["H", 0.6667, 0.1667, 0.2447], ["H", 0.8333, 0.5, 0.2447], ["H", 0.0, 0.8333, 0.2447], ["H", 1.0, 0.3333, 0.2447], ["Ge", 0.8345, 0.8225, 0.6162], ["O", 0.6054, 0.5145, 0.7492], ["Hf", 0.4491, 0.3219, 0.8756], ["O", 0.8515, 0.8674, 0.6498], ["O", 0.3931, 0.0275, 0.7017], ["O", 0.5953, 0.5089, 0.8643], ["O", 0.9885, 0.0191, 0.8512], ["O", 0.7021, 0.9045, 0.9657], ["O", 0.8087, 0.0549, 0.917], ["O", 0.0475, 0.2668, 0.8287], ["O", 0.2657, 0.2646, 0.8584], ["O", 0.4225, 0.4088, 0.7049], ["Ge", 0.8088, 0.931, 0.8387], ["O", 0.5123, 0.9664, 0.8357], ["O", 0.0357, 0.4456, 0.7058], ["Ge", 0.4975, 0.3621, 0.7316], ["Hf", 0.2522, 0.879, 0.677], ["Ge", 0.8393, 0.2204, 0.928], ["O", 0.644, 0.6616, 0.68], ["Ge", 0.1716, 0.1572, 0.9474], ["O", 0.5166, 0.0152, 0.6075], ["O", 0.4716, 0.1618, 0.8651], ["O", 0.1849, 0.8968, 0.761], ["O", 0.2692, 0.5091, 0.8109], ["O", 0.4835, 0.7742, 0.7912], ["Ge", 0.4279, 0.6169, 0.9389], ["O", 0.0022, 0.5415, 0.6036], ["Ge", 0.8466, 0.4615, 0.8169], ["O", 0.5839, 0.1731, 0.6603], ["O", 0.1796, 0.6554, 0.9149], ["O", 0.4107, 0.8816, 0.6574], ["O", 0.4583, 0.0884, 0.7924], ["Ge", 0.7732, 0.1228, 0.7413], ["Ge", 0.5523, 0.013, 0.641], ["O", 0.4524, 0.9917, 0.9603], ["O", 0.3693, 0.2294, 0.7508], ["Ge", 0.7619, 0.6407, 0.8558], ["O", 0.3024, 0.1447, 0.6063], ["O", 0.9919, 0.3473, 0.9104], ["O", 0.6257, 0.0269, 0.7639], ["Ge", 0.1869, 0.7605, 0.7439], ["O", 0.8289, 0.6726, 0.6056], ["O", 0.8879, 0.2042, 0.606], ["O", 0.1875, 0.9841, 0.6544], ["Ge", 0.5297, 0.8582, 0.859], ["O", 0.627, 0.3223, 0.9649], ["O", 0.4162, 0.8648, 0.8827], ["Ge", 0.782, 0.8514, 0.746], ["O", 0.7391, 0.2817, 0.817], ["O", 0.8708, 0.8566, 0.9247], ["O", 0.539, 0.3943, 0.6526], ["Ge", 0.366, 0.9953, 0.8788], ["O", 0.6965, 0.1136, 0.7089], ["Ge", 0.1333, 0.1728, 0.8352], ["O", 0.8762, 0.76, 0.8783], ["O", 0.1543, 0.2909, 0.9618], ["Ge", 0.6647, 0.3523, 0.6431], ["O", 0.8325, 0.9456, 0.6944], ["Hf", 0.295, 0.0823, 0.7789], ["Hf", 0.9634, 0.5621, 0.6862], ["Ge", 0.8449, 0.0151, 0.6626], ["O", 0.3224, 0.1624, 0.9614], ["O", 0.711, 0.027, 0.648], ["O", 0.3414, 0.6909, 0.9594], ["O", 0.8446, 0.5483, 0.8458], ["Ge", 0.4459, 0.6298, 0.8126], ["O", 0.8683, 0.0372, 0.7464], ["O", 0.089, 0.8392, 0.9207], ["Ge", 0.9801, 0.8221, 0.9485], ["O", 0.0378, 0.9937, 0.9651], ["O", 0.4936, 0.5438, 0.9613], ["O", 0.8493, 0.7735, 0.7254], ["O", 0.7059, 0.9209, 0.8672], ["Ge", 0.9634, 0.4566, 0.7368], ["O", 0.6879, 0.219, 0.9176], ["Ge", 0.732, 0.8887, 0.9319], ["O", 0.1466, 0.7523, 0.7088], ["Hf", 0.6302, 0.0871, 0.8071], ["O", 0.8644, 0.2434, 0.963], ["O", 0.7709, 0.7715, 0.7771], ["O", 0.09, 0.5918, 0.7578], ["O", 0.6018, 0.3082, 0.7133], ["O", 0.7055, 0.8521, 0.6041], ["O", 0.5657, 0.7547, 0.9197], ["Ge", 0.1775, 0.9868, 0.6197], ["O", 0.9312, 0.7231, 0.6773], ["Ge", 0.8195, 0.774, 0.6902], ["O", 0.3636, 0.8051, 0.7408], ["O", 0.7624, 0.7567, 0.8303], ["Ge", 0.1307, 0.5964, 0.6274], ["O", 0.135, 0.6862, 0.6563], ["O", 0.3083, 0.4996, 0.9144], ["O", 0.8223, 0.4337, 0.6593], ["Ge", 0.5039, 0.4958, 0.6752], ["O", 0.8657, 0.525, 0.7219], ["O", 0.7918, 0.5258, 0.7893], ["Hf", 0.0386, 0.9338, 0.8905], ["O", 0.1376, 0.8083, 0.9664], ["O", 0.1949, 0.9419, 0.8688], ["Ge", 0.1239, 0.4482, 0.8329], ["Ge", 0.6795, 0.5886, 0.7809], ["O", 0.0032, 0.1625, 0.654], ["O", 0.8484, 0.677, 0.9641], ["Ge", 0.0235, 0.2795, 0.6284], ["Ge", 0.1526, 0.4963, 0.9025], ["O", 0.3625, 0.008, 0.9147], ["O", 0.7694, 0.0136, 0.8132], ["O", 0.089, 0.4387, 0.6449], ["O", 0.37, 0.5075, 0.657], ["O", 0.6072, 0.7988, 0.7364], ["Hf", 0.2728, 0.8276, 0.9372], ["O", 0.1612, 0.505, 0.8664], ["O", 0.0102, 0.9708, 0.6056], ["O", 0.1782, 0.8414, 0.6055], ["O", 0.8667, 0.293, 0.7538], ["O", 0.4736, 0.6912, 0.8458], ["Ge", 0.3439, 0.4968, 0.6225], ["Ge", 0.5656, 0.1522, 0.6987], ["O", 0.2951, 0.6258, 0.6099], ["O", 0.6629, 0.3231, 0.6091], ["O", 0.5324, 0.5408, 0.802], ["O", 0.4881, 0.5245, 0.6049], ["O", 0.1888, 0.1214, 0.8066], ["Hf", 0.518, 0.191, 0.9372], ["Ge", 0.5094, 0.8377, 0.7585], ["O", 0.4611, 0.3018, 0.9137], ["O", 0.1876, 0.3406, 0.608], ["O", 0.0199, 0.4992, 0.8148], ["O", 0.1337, 0.1146, 0.9137]]}, "structure_after_r2scan": {"lattice_angstrom": [[9.567, 5.524, 0.0], [-9.567, 5.524, 0.0], [0.0, 0.0, 49.247]], "sites_fractional": [["Ga", 0.9997, 0.5029, 0.5683], ["Ga", 0.1687, 0.8334, 0.5688], ["Ga", 0.0014, 0.9983, 0.5676], ["Ga", 0.1676, 0.3321, 0.5685], ["Ga", 0.3298, 0.6643, 0.5699], ["Ga", 0.3337, 0.165, 0.5706], ["Ga", 0.5015, 0.5024, 0.5692], ["Ga", 0.668, 0.8336, 0.5682], ["Ga", 0.5038, 0.0025, 0.5719], ["Ga", 0.6665, 0.3328, 0.573], ["Ga", 0.8332, 0.6633, 0.569], ["Ga", 0.8399, 0.1706, 0.5702], ["N", 0.1694, 0.6683, 0.5562], ["N", 0.3384, 0.0015, 0.5569], ["N", 0.1673, 0.1666, 0.5565], ["N", 0.332, 0.5003, 0.5566], ["N", 0.4976, 0.8318, 0.5582], ["N", 0.5002, 0.3329, 0.5582], ["N", 0.6669, 0.6659, 0.5557], ["N", 0.8369, 0.0035, 0.5561], ["N", 0.6707, 0.1686, 0.5583], ["N", 0.8291, 0.4958, 0.5568], ["N", 0.0007, 0.8312, 0.5557], ["N", 0.0046, 0.3377, 0.5564], ["Ga", 0.1674, 0.6672, 0.5167], ["Ga", 0.3346, 0.0005, 0.5174], ["Ga", 0.1672, 0.1667, 0.5167], ["Ga", 0.3333, 0.5004, 0.5168], ["Ga", 0.4992, 0.8336, 0.5176], ["Ga", 0.5005, 0.333, 0.5179], ["Ga", 0.6668, 0.6664, 0.5167], ["Ga", 0.834, 0.0011, 0.5167], ["Ga", 0.6671, 0.1674, 0.5181], ["Ga", 0.8316, 0.4988, 0.5172], ["Ga", 0.9999, 0.8325, 0.5165], ["Ga", 0.0004, 0.3337, 0.5169], ["N", 0.0, 0.5, 0.504], ["N", 0.1667, 0.8333, 0.504], ["N", 0.0, 0.0, 0.504], ["N", 0.1667, 0.3333, 0.504], ["N", 0.3333, 0.6667, 0.504], ["N", 0.3333, 0.1667, 0.504], ["N", 0.5, 0.5, 0.504], ["N", 0.6667, 0.8333, 0.504], ["N", 0.5, 0.0, 0.504], ["N", 0.6667, 0.3333, 0.504], ["N", 0.8333, 0.6667, 0.504], ["N", 0.8333, 0.1667, 0.504], ["Ga", 0.0, 0.5, 0.4643], ["Ga", 0.1667, 0.8333, 0.4643], ["Ga", 0.0, 0.0, 0.4643], ["Ga", 0.1667, 0.3333, 0.4643], ["Ga", 0.3333, 0.6667, 0.4643], ["Ga", 0.3333, 0.1667, 0.4643], ["Ga", 0.5, 0.5, 0.4643], ["Ga", 0.6667, 0.8333, 0.4643], ["Ga", 0.5, 0.0, 0.4643], ["Ga", 0.6667, 0.3333, 0.4643], ["Ga", 0.8333, 0.6667, 0.4643], ["Ga", 0.8333, 0.1667, 0.4643], ["N", 0.1667, 0.6667, 0.4513], ["N", 0.3333, 1.0, 0.4513], ["N", 0.1667, 0.1667, 0.4513], ["N", 0.3333, 0.5, 0.4513], ["N", 0.5, 0.8333, 0.4513], ["N", 0.5, 0.3333, 0.4513], ["N", 0.6667, 0.6667, 0.4513], ["N", 0.8333, 1.0, 0.4513], ["N", 0.6667, 0.1667, 0.4513], ["N", 0.8333, 0.5, 0.4513], ["N", 0.0, 0.8333, 0.4513], ["N", 1.0, 0.3333, 0.4513], ["Ga", 0.1667, 0.6667, 0.4115], ["Ga", 0.3333, 1.0, 0.4115], ["Ga", 0.1667, 0.1667, 0.4115], ["Ga", 0.3333, 0.5, 0.4115], ["Ga", 0.5, 0.8333, 0.4115], ["Ga", 0.5, 0.3333, 0.4115], ["Ga", 0.6667, 0.6667, 0.4115], ["Ga", 0.8333, 1.0, 0.4115], ["Ga", 0.6667, 0.1667, 0.4115], ["Ga", 0.8333, 0.5, 0.4115], ["Ga", 0.0, 0.8333, 0.4115], ["Ga", 1.0, 0.3333, 0.4115], ["N", 0.0, 0.5, 0.3985], ["N", 0.1667, 0.8333, 0.3985], ["N", 0.0, 0.0, 0.3985], ["N", 0.1667, 0.3333, 0.3985], ["N", 0.3333, 0.6667, 0.3985], ["N", 0.3333, 0.1667, 0.3985], ["N", 0.5, 0.5, 0.3985], ["N", 0.6667, 0.8333, 0.3985], ["N", 0.5, 0.0, 0.3985], ["N", 0.6667, 0.3333, 0.3985], ["N", 0.8333, 0.6667, 0.3985], ["N", 0.8333, 0.1667, 0.3985], ["Ga", 0.0, 0.5, 0.3588], ["Ga", 0.1667, 0.8333, 0.3588], ["Ga", 0.0, 0.0, 0.3588], ["Ga", 0.1667, 0.3333, 0.3588], ["Ga", 0.3333, 0.6667, 0.3588], ["Ga", 0.3333, 0.1667, 0.3588], ["Ga", 0.5, 0.5, 0.3588], ["Ga", 0.6667, 0.8333, 0.3588], ["Ga", 0.5, 0.0, 0.3588], ["Ga", 0.6667, 0.3333, 0.3588], ["Ga", 0.8333, 0.6667, 0.3588], ["Ga", 0.8333, 0.1667, 0.3588], ["N", 0.1667, 0.6667, 0.3458], ["N", 0.3333, 1.0, 0.3458], ["N", 0.1667, 0.1667, 0.3458], ["N", 0.3333, 0.5, 0.3458], ["N", 0.5, 0.8333, 0.3458], ["N", 0.5, 0.3333, 0.3458], ["N", 0.6667, 0.6667, 0.3458], ["N", 0.8333, 1.0, 0.3458], ["N", 0.6667, 0.1667, 0.3458], ["N", 0.8333, 0.5, 0.3458], ["N", 0.0, 0.8333, 0.3458], ["N", 1.0, 0.3333, 0.3458], ["H", 0.3333, 1.0, 0.3251], ["H", 0.1667, 0.1667, 0.3251], ["H", 0.3333, 0.5, 0.3251], ["H", 0.5, 0.8333, 0.3251], ["H", 0.6667, 0.6667, 0.3251], ["H", 0.6667, 0.1667, 0.3251], ["H", 0.8333, 0.5, 0.3251], ["H", 0.0, 0.8333, 0.3251], ["H", 1.0, 0.3333, 0.3251], ["Ga", 0.9984, 0.4967, 0.0054], ["Ga", 0.1654, 0.8346, 0.002], ["Ga", 0.0013, 0.9992, 0.0023], ["Ga", 0.1654, 0.3272, 0.9985], ["Ga", 0.3362, 0.6681, 0.9977], ["Ga", 0.3337, 0.1669, 0.0001], ["Ga", 0.4975, 0.5026, 0.9975], ["Ga", 0.6697, 0.8362, 0.0002], ["Ga", 0.4949, 0.9974, 0.9965], ["Ga", 0.6616, 0.3298, 0.0004], ["Ga", 0.8329, 0.6656, 0.0008], ["Ga", 0.8309, 0.1676, 0.9977], ["N", 0.1682, 0.6653, 0.0125], ["N", 0.3334, 0.0005, 0.0132], ["N", 0.1676, 0.1658, 0.0139], ["N", 0.3287, 0.4992, 0.0115], ["N", 0.4991, 0.8338, 0.0119], ["N", 0.4961, 0.3374, 0.013], ["N", 0.6655, 0.6663, 0.0125], ["N", 0.8371, 0.0056, 0.013], ["N", 0.6625, 0.1612, 0.0122], ["N", 0.8315, 0.4971, 0.0132], ["N", 0.9981, 0.8316, 0.0147], ["N", 0.0014, 0.3314, 0.0128], ["Ga", 0.1688, 0.6674, 0.0529], ["Ga", 0.3349, 0.0013, 0.0525], ["Ga", 0.1675, 0.167, 0.0529], ["Ga", 0.3328, 0.4999, 0.0515], ["Ga", 0.4997, 0.8342, 0.0517], ["Ga", 0.4988, 0.3344, 0.0522], ["Ga", 0.6656, 0.6663, 0.0522], ["Ga", 0.8338, 0.0013, 0.0525], ["Ga", 0.6655, 0.1647, 0.0517], ["Ga", 0.8316, 0.4994, 0.0532], ["Ga", 0.9996, 0.8333, 0.0535], ["Ga", 0.0003, 0.331, 0.0527], ["N", 0.0, 0.5, 0.0657], ["N", 0.1667, 0.8333, 0.0657], ["N", 0.0, 0.0, 0.0657], ["N", 0.1667, 0.3333, 0.0657], ["N", 0.3333, 0.6667, 0.0657], ["N", 0.3333, 0.1667, 0.0657], ["N", 0.5, 0.5, 0.0657], ["N", 0.6667, 0.8333, 0.0657], ["N", 0.5, 0.0, 0.0657], ["N", 0.6667, 0.3333, 0.0657], ["N", 0.8333, 0.6667, 0.0657], ["N", 0.8333, 0.1667, 0.0657], ["Ga", 0.0, 0.5, 0.1055], ["Ga", 0.1667, 0.8333, 0.1055], ["Ga", 0.0, 0.0, 0.1055], ["Ga", 0.1667, 0.3333, 0.1055], ["Ga", 0.3333, 0.6667, 0.1055], ["Ga", 0.3333, 0.1667, 0.1055], ["Ga", 0.5, 0.5, 0.1055], ["Ga", 0.6667, 0.8333, 0.1055], ["Ga", 0.5, 0.0, 0.1055], ["Ga", 0.6667, 0.3333, 0.1055], ["Ga", 0.8333, 0.6667, 0.1055], ["Ga", 0.8333, 0.1667, 0.1055], ["N", 0.1667, 0.6667, 0.1185], ["N", 0.3333, 1.0, 0.1185], ["N", 0.1667, 0.1667, 0.1185], ["N", 0.3333, 0.5, 0.1185], ["N", 0.5, 0.8333, 0.1185], ["N", 0.5, 0.3333, 0.1185], ["N", 0.6667, 0.6667, 0.1185], ["N", 0.8333, 1.0, 0.1185], ["N", 0.6667, 0.1667, 0.1185], ["N", 0.8333, 0.5, 0.1185], ["N", 0.0, 0.8333, 0.1185], ["N", 1.0, 0.3333, 0.1185], ["Ga", 0.1667, 0.6667, 0.1582], ["Ga", 0.3333, 1.0, 0.1582], ["Ga", 0.1667, 0.1667, 0.1582], ["Ga", 0.3333, 0.5, 0.1582], ["Ga", 0.5, 0.8333, 0.1582], ["Ga", 0.5, 0.3333, 0.1582], ["Ga", 0.6667, 0.6667, 0.1582], ["Ga", 0.8333, 1.0, 0.1582], ["Ga", 0.6667, 0.1667, 0.1582], ["Ga", 0.8333, 0.5, 0.1582], ["Ga", 0.0, 0.8333, 0.1582], ["Ga", 1.0, 0.3333, 0.1582], ["N", 0.0, 0.5, 0.1712], ["N", 0.1667, 0.8333, 0.1712], ["N", 0.0, 0.0, 0.1712], ["N", 0.1667, 0.3333, 0.1712], ["N", 0.3333, 0.6667, 0.1712], ["N", 0.3333, 0.1667, 0.1712], ["N", 0.5, 0.5, 0.1712], ["N", 0.6667, 0.8333, 0.1712], ["N", 0.5, 0.0, 0.1712], ["N", 0.6667, 0.3333, 0.1712], ["N", 0.8333, 0.6667, 0.1712], ["N", 0.8333, 0.1667, 0.1712], ["Ga", 0.0, 0.5, 0.211], ["Ga", 0.1667, 0.8333, 0.211], ["Ga", 0.0, 0.0, 0.211], ["Ga", 0.1667, 0.3333, 0.211], ["Ga", 0.3333, 0.6667, 0.211], ["Ga", 0.3333, 0.1667, 0.211], ["Ga", 0.5, 0.5, 0.211], ["Ga", 0.6667, 0.8333, 0.211], ["Ga", 0.5, 0.0, 0.211], ["Ga", 0.6667, 0.3333, 0.211], ["Ga", 0.8333, 0.6667, 0.211], ["Ga", 0.8333, 0.1667, 0.211], ["N", 0.1667, 0.6667, 0.2239], ["N", 0.3333, 1.0, 0.2239], ["N", 0.1667, 0.1667, 0.2239], ["N", 0.3333, 0.5, 0.2239], ["N", 0.5, 0.8333, 0.2239], ["N", 0.5, 0.3333, 0.2239], ["N", 0.6667, 0.6667, 0.2239], ["N", 0.8333, 1.0, 0.2239], ["N", 0.6667, 0.1667, 0.2239], ["N", 0.8333, 0.5, 0.2239], ["N", 0.0, 0.8333, 0.2239], ["N", 1.0, 0.3333, 0.2239], ["H", 0.3333, 1.0, 0.2447], ["H", 0.1667, 0.1667, 0.2447], ["H", 0.3333, 0.5, 0.2447], ["H", 0.5, 0.8333, 0.2447], ["H", 0.6667, 0.6667, 0.2447], ["H", 0.6667, 0.1667, 0.2447], ["H", 0.8333, 0.5, 0.2447], ["H", 0.0, 0.8333, 0.2447], ["H", 1.0, 0.3333, 0.2447], ["Ge", 0.827, 0.8205, 0.6166], ["O", 0.5748, 0.5067, 0.7524], ["Hf", 0.4193, 0.327, 0.8802], ["O", 0.8312, 0.8563, 0.6505], ["O", 0.3757, 0.0243, 0.7026], ["O", 0.5651, 0.5215, 0.872], ["O", 0.9628, 0.0103, 0.8528], ["O", 0.6967, 0.8878, 0.9652], ["O", 0.8017, 0.0465, 0.9178], ["O", 0.02, 0.262, 0.8297], ["O", 0.2359, 0.2561, 0.86], ["O", 0.4022, 0.3964, 0.7064], ["Ge", 0.78, 0.9132, 0.8424], ["O", 0.484, 0.9696, 0.8491], ["O", 0.018, 0.4421, 0.708], ["Ge", 0.476, 0.3538, 0.7342], ["Hf", 0.244, 0.8733, 0.6778], ["Ge", 0.8296, 0.2108, 0.9285], ["O", 0.6168, 0.6609, 0.6848], ["Ge", 0.1703, 0.1536, 0.947], ["O", 0.5155, 0.0103, 0.6088], ["O", 0.4589, 0.1815, 0.8676], ["O", 0.1487, 0.8888, 0.7619], ["O", 0.2348, 0.5184, 0.8125], ["O", 0.4552, 0.7899, 0.7966], ["Ge", 0.4236, 0.6097, 0.9387], ["O", 0.9949, 0.5335, 0.6043], ["Ge", 0.7993, 0.4373, 0.82], ["O", 0.5712, 0.1709, 0.6618], ["O", 0.1606, 0.6387, 0.9185], ["O", 0.4065, 0.8797, 0.659], ["O", 0.405, 0.0476, 0.7988], ["Ge", 0.7456, 0.119, 0.7451], ["Ge", 0.548, 0.0119, 0.6425], ["O", 0.4508, 0.9899, 0.9599], ["O", 0.3559, 0.2192, 0.7544], ["Ge", 0.7334, 0.6268, 0.86], ["O", 0.2978, 0.1403, 0.6071], ["O", 0.9855, 0.3336, 0.9116], ["O", 0.5977, 0.0274, 0.768], ["Ge", 0.1574, 0.7557, 0.7452], ["O", 0.824, 0.6713, 0.6062], ["O", 0.8844, 0.1947, 0.6065], ["O", 0.1759, 0.9739, 0.655], ["Ge", 0.5059, 0.8397, 0.8681], ["O", 0.6252, 0.3181, 0.9654], ["O", 0.396, 0.8497, 0.8921], ["Ge", 0.7502, 0.8425, 0.7497], ["O", 0.6983, 0.2564, 0.8168], ["O", 0.8694, 0.8493, 0.924], ["O", 0.541, 0.4012, 0.6554], ["Ge", 0.3714, 0.0034, 0.8776], ["O", 0.6708, 0.1039, 0.7124], ["Ge", 0.1047, 0.1674, 0.8367], ["O", 0.8782, 0.7482, 0.8772], ["O", 0.153, 0.2871, 0.9618], ["Ge", 0.6572, 0.3497, 0.6443], ["O", 0.8251, 0.9432, 0.6957], ["Hf", 0.2621, 0.068, 0.7815], ["Hf", 0.9494, 0.5585, 0.6873], ["Ge", 0.8391, 0.0093, 0.6635], ["O", 0.3184, 0.1569, 0.9622], ["O", 0.7107, 0.0397, 0.6516], ["O", 0.3448, 0.6905, 0.959], ["O", 0.7691, 0.4953, 0.8502], ["Ge", 0.4119, 0.6335, 0.8157], ["O", 0.8355, 0.0278, 0.7502], ["O", 0.0882, 0.8339, 0.9195], ["Ge", 0.9834, 0.8194, 0.948], ["O", 0.0344, 0.9906, 0.9646], ["O", 0.4872, 0.5356, 0.9612], ["O", 0.8185, 0.7654, 0.7292], ["O", 0.6838, 0.8982, 0.8724], ["Ge", 0.9394, 0.4508, 0.7382], ["O", 0.6805, 0.2119, 0.9177], ["Ge", 0.729, 0.8786, 0.9314], ["O", 0.1285, 0.7499, 0.7094], ["Hf", 0.5817, 0.0591, 0.8132], ["O", 0.857, 0.236, 0.9634], ["O", 0.7434, 0.7645, 0.7808], ["O", 0.0613, 0.5884, 0.7594], ["O", 0.5836, 0.3017, 0.7165], ["O", 0.6989, 0.8514, 0.6044], ["O", 0.562, 0.7444, 0.919], ["Ge", 0.1707, 0.9824, 0.6202], ["O", 0.8986, 0.707, 0.68], ["Ge", 0.7953, 0.7653, 0.6939], ["O", 0.3352, 0.8029, 0.7441], ["O", 0.7328, 0.7399, 0.8338], ["Ge", 0.1211, 0.5872, 0.6286], ["O", 0.1237, 0.6787, 0.6572], ["O", 0.3017, 0.494, 0.9139], ["O", 0.8164, 0.425, 0.6598], ["Ge", 0.4895, 0.4911, 0.6776], ["O", 0.8437, 0.5185, 0.7224], ["O", 0.7483, 0.5107, 0.7936], ["Hf", 0.0379, 0.9265, 0.8895], ["O", 0.1444, 0.8151, 0.9652], ["O", 0.1958, 0.9381, 0.8681], ["Ge", 0.0907, 0.4423, 0.8349], ["Ge", 0.6442, 0.5814, 0.7843], ["O", 0.0003, 0.1533, 0.6544], ["O", 0.8538, 0.6749, 0.9643], ["Ge", 0.0191, 0.2712, 0.6291], ["Ge", 0.1401, 0.4877, 0.9041], ["O", 0.3576, 0.0185, 0.914], ["O", 0.7222, 0.9915, 0.8194], ["O", 0.0809, 0.4297, 0.6458], ["O", 0.3579, 0.4989, 0.6578], ["O", 0.5738, 0.7894, 0.7417], ["Hf", 0.2774, 0.8298, 0.9347], ["O", 0.1403, 0.5008, 0.868], ["O", 0.0042, 0.9685, 0.6065], ["O", 0.172, 0.8376, 0.6061], ["O", 0.8452, 0.2906, 0.7562], ["O", 0.4407, 0.686, 0.8493], ["Ge", 0.3384, 0.4925, 0.6231], ["Ge", 0.5484, 0.1494, 0.7004], ["O", 0.2871, 0.62, 0.6109], ["O", 0.6499, 0.3205, 0.6101], ["O", 0.4946, 0.5431, 0.8039], ["O", 0.4842, 0.5233, 0.6057], ["O", 0.1563, 0.1124, 0.808], ["Hf", 0.5121, 0.191, 0.9374], ["Ge", 0.4803, 0.84, 0.7623], ["O", 0.4488, 0.3072, 0.9173], ["O", 0.1837, 0.3357, 0.6086], ["O", 0.976, 0.4873, 0.8193], ["O", 0.1334, 0.1089, 0.9133]]}, "definitions": "The barrier for holes is the channel's valence edge less the insulator's, and that for electrons is the insulator's conduction edge less the channel's. By our own rule, the glass's valence edge passes over one filled level for every 20 anions, which in oxides usually puts it 0.2 to 0.7 eV under the highest, and with nitrogen can put it further. Its conduction edge passes over up to as many empty levels that are spread over fewer than ten atoms.", "run_times": ["r²SCAN and HSE06 on the channel's crystal (4 atoms): 11 s on 16 vCPUs (Intel Xeon).", "melt, quench and vibrations of the glass with PET-MAD, 6 runs (105 atoms): 1,583 to 1,987 s each on 4 vCPUs (AMD EPYC).", "r²SCAN relaxation of the glass in the DFT code, 6 runs (105 atoms): 256 to 707 s each on 16 vCPUs (Intel Xeon).", "levels of the glass in the DFT code, once with HSE06 and twice with dielectric-dependent PBE0, 6 runs (105 atoms): 606 to 902 s each on 16 vCPUs (Intel Xeon).", "melt and quench of the insulator on the channel with PET-MAD, 10 runs (297 atoms): 825 to 1,916 s each on 16 vCPUs (AMD EPYC, Intel Xeon).", "r²SCAN relaxation of the stack in the DFT code, 10 runs (387 atoms): 425 to 1,431 s each on 16 vCPUs (Intel Xeon)."]}